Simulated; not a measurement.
{"formula": "AgBiOF2", "space_group": "Cmcm", "property": "large polarons", "method": {"name": "r²SCAN, by Fröhlich's model and Feynman's solution of it, from the band masses, the Born charges and the vibrations at Γ", "program": "dft", "known_error": "In our tests on six simple semiconductors and halides, the electrons' coupling lay within 20% of the value that follows from measurements in five (listed by Devreese, arXiv:cond-mat/0004497) and was half of it in CuCl (whose measured phonon we took from memory), and holes, edges of d or f bands and compounds of Pb, Bi or Po weren't tested."}, "notes": ["Spin–orbit coupling is left out. Where an edge is made of the levels of Bi, other than s levels, it can change that carrier's mass severalfold, and the other values change with the mass.", "Masses are in electron masses, at the polar phonons' energy from each band edge, and α is the Fröhlich coupling. The model leaves out short-range forces, which can trap a carrier whatever its α.", "Here k is in the reciprocal vectors of the cell that is given.", "The remaining notes are on the crystal's structure and ground state.", "r²SCAN puts Cu's and Ag's filled d levels too high, so such a compound's gap is typically 1 to 2 eV too narrow, and can close.", "With spin–orbit coupling a gap in r²SCAN is usually too narrow, so it needn't be nearer the real one than the gap without."], "caution": "Some of these results are doubtful; see the notes after them.", "values": {"electron_frohlich_coupling": 2.68, "electron_polaron_binding_meV": 116, "electron_polaron_mass_m_e": 1.0, "hole_frohlich_coupling": null, "hole_polaron_binding_meV": null, "hole_polaron_mass_m_e": null, "mean_longitudinal_polar_phonon_meV": 42}, "structure": {"cell": {"a": 3.524, "b": 12.057, "c": 7.267}, "sites": [["Ag", "4a", 0, 0, 0], ["Bi", "4c", 0, 0.2792, 0.25], ["O", "4c", 0, 0.8924, 0.25], ["F", "8f", 0, 0.3336, 0.5532]], "relaxed_in": "r²SCAN", "starting_structure": "a calculated one from the Open Quantum Materials Database"}, "ground_state": {"method": "r²SCAN", "program": "dft", "energy_above_hull_meV_per_atom": 28, "magnetic_order": "none"}, "notes_on_the_results": {"notes": ["ε∞ is 4.21 and ε₀ is 23.3, and 1/ε∞ − 1/ε₀, as a mean over directions, is 0.190. The longitudinal polar modes that screen most lie between 32 and 62 meV.", "Electrons, at the zone-boundary point k = (0, 1, 0): the conductivity mass is 0.58, and α uses ⟨√m⟩² = 0.59. Summed over the polar modes, α is 2.68, and with a mean phonon of 42 meV the length √(ħ/2mω) is 12.4 Å. The polaron is bound by 116 meV, and its mass is 1.0.", "Holes, at the zone-boundary point k = (0.5, 0.5, 0): the conductivity mass is 2.5, and α uses ⟨√m⟩² = 3.4. Summed over the polar modes, α is 6.29, and with a mean phonon of 41 meV the length √(ħ/2mω) is 5.2 Å. The polaron is bound by 290 meV, and its mass is 160. With the band's anisotropy, the coupling is taken to add to the polaron's mass as α = 9.06 would in a round band. By direction and band, the masses run from about 1.5 to 51 or more, so one mass stands for them only roughly. The polaron's binding and mass are unsure, since so strongly coupled a carrier may well trap itself and hop, which a large polaron's model doesn't describe. None of these numbers for the holes counts as a value, since in r²SCAN another valley at a point near k = (0.49, 0, 0), or a flat stretch of the band, lies within 0.05 eV of their edge, and the model leaves that out.", "With so narrow a calculated gap, ε∞ and a light band's mass can be far off, and the polarons' values with them."]}, "run_times": {"this_property": ["r²SCAN DFPT Γ-point phonons, permittivity and Born charges with their ground state (10 atoms, 120 k-points, further k-points of its own for the field's response): 74 s on 16 vCPUs (Intel Xeon).", "r²SCAN single point with band energies, 4 runs (10 atoms, 80 k-points): from 10 s (bands at 10 k-points) to 22 s (bands at 91 k-points) on 4 vCPUs (Intel Xeon), summing to 62 s.", "Together these used 24 vCPU-minutes."]}}